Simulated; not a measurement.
{"formula": "Ca3TbTi4O12", "space_group": "Pm", "property": "band gap", "method": {"name": "HSE06, without phonons or spin–orbit coupling", "program": "our DFT code", "known_error": "In our tests HSE06 and r²SCAN disagreed on which magnets are half-metals, as on Co₂MnSi and Co₂FeSi, and we have no test of one spin's gap against measurement."}, "notes": ["HSE06 exaggerates a metal's splitting of the spins, and can make a half-metal of one that really has no such gap, or no moments.", "The calculation keeps the crystal's symmetry, so it could miss a gap that needs orbitals or charges to order, or atoms to pair.", "The remaining notes are on the crystal's structure and ground state.", "Tb is calculated as trivalent, with its 4f electrons held in the core, so their moment and levels are left out. Its PAW file is pslibrary's, regenerated with an added f projector that was set by agreement with VASP.", "r²SCAN+U can choose the wrong magnetic order, or give one to a crystal that really has none."], "caution": "The crystal's structure or ground state is in some doubt; see the notes after the results.", "structure": {"cell": {"a": 5.36, "b": 7.65, "c": 5.491, "beta": 90.17}, "sites": [["Ca", "1a", 0, 0, 0], ["Ca", "1a", 0.4809, 0, 0.4967], ["Ca", "1b", 0.5029, 0.5, 0.5931], ["Tb", "1b", 0.9802, 0.5, 0.1036], ["Ti", "2c", 0.4893, 0.248, 0.0437], ["Ti", "2c", 0.9938, 0.2481, 0.5482], ["O", "1a", 0.5706, 0, 0.0681], ["O", "1a", 0.9088, 0, 0.5675], ["O", "1b", 0.0752, 0.5, 0.5194], ["O", "1b", 0.3979, 0.5, 0.021], ["O", "2c", 0.1941, 0.2127, 0.2486], ["O", "2c", 0.2894, 0.2071, 0.7496], ["O", "2c", 0.7032, 0.2993, 0.3315], ["O", "2c", 0.7921, 0.2987, 0.8428]], "relaxed_in": "r²SCAN+U (U = 1.4 eV on Ti)", "starting_structure": "a guess, made by putting other elements into another crystal's structure, and relaxing or resizing it with learned potentials"}, "values": {"band_gap_eV": 0.0, "gap_of_one_spin_eV": 4.57, "sizes_of_the_largest_moments_within_atomic_spheres_μB": {"Ti": 0.19}}, "ground_state": {"method": "r²SCAN+U", "program": "our DFT code", "energy_above_hull_meV_per_atom": 0, "band_gap_eV": 0.0, "magnetic_order_without_4f_moments": "ferromagnetic"}, "notes_on_the_results": {"notes": ["It is a half-metal in HSE06: the minority spin has a gap of 4.57 eV, with the Fermi level about 4.4 eV above the gap's lower edge.", "In r²SCAN+U it is a half-metal too.", "The remaining notes are on the crystal's structure and ground state.", "The ground state's Fermi level lies about 0.6 eV above a gap of about 2.9 eV, with 1 electron between them for every 20 atoms.", "The crystal comes out as a metal with its U, which suits insulators: a U favours moments, and an order of charges or orbitals that would open a gap can be missed."]}, "run_times": {"this_property": ["Our DFT code, HSE06 single point with band energies, 2 runs (20 atoms, 64 k-points, bands at 1 k-point, spin-polarised): 6.2 to 16 min each on 16 vCPUs.", "Our DFT code, PBEsol+U single point, 2 runs (20 atoms, 12 k-points, spin-polarised): 36 to 42 s each on 4 vCPUs (Intel Xeon).", "Our DFT code, PBEsol+U search for the lowest filling of the orbitals (20 atoms, 12 k-points, spin-polarised, light settings): 2.6 min on 4 vCPUs (Intel Xeon).", "Together these used 6.1 vCPU-hours."]}}